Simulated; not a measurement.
{"formula": "Ra3IrO6", "space_group": "C2/m", "property": "magnetocrystalline anisotropy and orbital moments", "method": {"name": "r²SCAN with spin–orbit coupling, in the projected form, by second variation", "program": "dft", "known_error": "Our tests hardly cover such a crystal, and so don't give its error. r²SCAN has no unique form for spins that can tilt. On 60 random magnets with small cells, in the DFT code but with older PAW data and coarser k-meshes, the spin–orbit part in its multicollinear form, which we trust less, differed from the projected form's by a median of 21%, and had the other sign for 6. In the projected form, second variation came within 10% of self-consistent runs for 56 of the 58 of those that had both."}, "notes": ["These values belong to the calculated collinear order, which may well not be the real one, and another order would have others.", "With 4d and 5d ions we have set three insulators against measurements, whose sizes are uncertain by a factor of two or three. For SrRu₂O₆ and NaOsO₃ r²SCAN gave the measured easy axis, but a smaller size, by up to about five times, or fifteen with canting left out. For (NH₄)₂ReF₆, with rubidium standing in for its ammonium, it gave about twice the size that a powder's susceptibility suggests, and the other sign.", "The anisotropy is for 0 K, and includes the dipolar energy. We haven't tested the orbital moments against measurements.", "An element's sites are numbered as they come in the structure.", "The remaining notes are on the crystal's structure and ground state.", "Nearly all the compounds of Ra from which the hull is built are copies of like elements' compounds, so a missing competing phase is likelier than usual.", "With spin–orbit coupling a gap in r²SCAN is usually too narrow, so it needn't be nearer the real one than the gap without.", "The magnetic orders were compared without spin–orbit coupling, which is strong on Ir, and can change which is lowest.", "r²SCAN can choose the wrong magnetic order, or give one to a crystal that really has none."], "caution": "Some of these results are doubtful; see the notes after them.", "values": {"anisotropy_constant_MJ_per_m3": 0.0058, "anisotropy_energy_meV_per_magnetic_atom": 0.0065, "hard_axis": "[−0.05 0 1]", "direction_is_clear_of_the_known_error": false, "orbital_moments_μB": {"spins along b": {"Ir": -0.024, "O1": 0.029, "O2": 0.005}, "spins along [101]": {"Ir": -0.022, "O1": -0.016, "O2": 0.023}}}, "structure": {"cell": {"a": 10.723, "b": 6.188, "c": 6.48, "beta": 123.48}, "sites": [["Ra", "2a", 0, 0, 0], ["Ra", "4i", 0.2408, 0, 0.7281], ["Ir", "2d", 0, 0.5, 0.5], ["O", "4i", 0.2947, 0, 0.2165], ["O", "8j", 0.0492, 0.2787, 0.3439]], "relaxed_in": "r²SCAN", "starting_structure": "a guess, made by putting other elements into another crystal's structure, with its cell estimated from like compounds, by learned potentials and a fit to DFT's volumes"}, "ground_state": {"method": "r²SCAN", "program": "dft", "energy_above_hull_meV_per_atom": 0, "magnetic_order": "antiferromagnetic"}, "notes_on_the_results": {"notes": ["In the calculated order, spins are opposed in 2/3 of the Ir–Ir pairs at 6.19 Å and in 2/3 at 6.48 Å. The real crystal's pattern can be another.", "These values may be far off, even in sign, since it is an insulator whose Ir has a d orbital of the minority spin that is 51% full.", "Spin–orbit coupling is added to the collinear state by second variation. In r²SCAN the spin moments within atomic spheres are Ir ±1.20, O1 ±0.18, O2 ±0.15 μB. Without spin–orbit coupling, and on a rough k-mesh, the gap is about 0.9 eV.", "The easiest direction comes out as b. Spins along [101] cost 0.006 meV per magnetic atom more, and along [−0.05 0 1], the hardest, 0.886. The barrier between the first two is K = 0.006 MJ/m³, to within about 0.002 from the k-points and their smearing. K is less than semilocal functionals usually miss by in an insulator, so which direction is easier isn't settled.", "In meV per magnetic atom, the energy along [101] less that along b is made of −0.0002 from spin–orbit coupling in second variation and +0.0067 from the dipolar fields between the atoms (without a sample's shape). Half the change in each element's spin–orbit energy is Ra +0.4700, Ir −0.6546, O +0.0804. That splits what two elements cause together equally between them, and would add up to the first part if second order were exact.", "Orbital moments are means over a site's atoms, projected on orthogonalised (Löwdin) atomic orbitals, in second variation, and positive where parallel to the atom's spin.", "The elements' parts nearly cancel, so second variation may be far off a self-consistent result.", "The dipolar part is summed over the spin density of the run without spin–orbit coupling. It leaves out each atom's field on itself, taking an atom to be all the points that lie nearest to it. With touching spheres as the atoms, it would be +0.0069 meV per magnetic atom, in place of +0.0067.", "In its projected form, r²SCAN sees the spin density only along the direction that is being tested, so a tilt of the spins away from that direction has no exchange field.", "The finest k-mesh has 384 points, with a smearing of 0.05 eV. The directions are compared by their free energies at that smearing. The PAW data and the cutoff, of 627 eV, are the defaults of the DFT code.", "The remaining notes are on the crystal's structure and ground state.", "Without a U, the gap in r²SCAN of a compound with moments on an open d shell can be several times too narrow."]}, "run_times": {"this_property": ["r²SCAN single point (20 atoms, 48 k-points, spin-polarised): 11 s on 8 vCPUs (Intel Xeon).", "NumPy and SciPy, dipolar sum over the spin density: 6 s on 8 vCPUs (Intel Xeon).", "r²SCAN single point with force-theorem magnetic anisotropy, continued from the converged state, 2 runs (20 atoms, 48 k-points, spin-polarised): 49 s and 3.1 min (384-point k-mesh for the non-self-consistent bands) on 8 vCPUs (Intel Xeon).", "Together these used 34 vCPU-minutes."]}}